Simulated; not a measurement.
{"formula": "Y6CAs2", "space_group": "P2_1/c", "property": "plasma frequency and Fermi velocity", "method": {"name": "r²SCAN", "program": "The DFT code and BoltzTraP2 26.3.1", "known_error": "In our tests on 28 metals, its plasma frequencies missed the measured ones by 13% in the median and were mostly too high, most of all in the magnets Fe and FeSn, at 1.7 and 2.6 times the measured."}, "notes": ["BoltzTraP2 interpolated the bands from 2655 irreducible k-points. The sums over the Fermi surface are at 300 K, without spin–orbit coupling. The plasma frequency is Drude's, unscreened. All electrons are taken to have one mean free path λ, which isn't calculated. Correlations that make electrons heavier are left out.", "These are the figures of the magnetic order that is given, and can change much with that order.", "The remaining notes are on the crystal's structure and ground state.", "r²SCAN can give a metal moments that are too large, or that the real one lacks, and can choose the wrong order."], "values": {"plasma_frequency_eV": 1.25, "rms_fermi_velocity_1e5_m_per_s": 1.9, "resistivity_times_mean_free_path_1e-16_ohm_m2": 65.6, "lowest_plasma_frequency_eV": 1.18, "highest_plasma_frequency_eV": 1.37, "resistivity_times_mean_free_path_along_best_axis_1e-16_ohm_m2": 50.7, "resistivity_times_mean_free_path_along_worst_axis_1e-16_ohm_m2": 80.1, "spin_polarisation_of_current_percent": 52}, "structure": {"cell": {"a": 6.382, "b": 7.432, "c": 11.196, "beta": 122.43}, "sites": [["Y", "4e", 0.106, 0.0315, 0.2446], ["Y", "4e", 0.2017, 0.6988, 0.0562], ["Y", "4e", 0.3788, 0.171, 0.0549], ["C", "2a", 0, 0, 0], ["As", "4e", 0.321, 0.1201, 0.7548]], "relaxed_in": "r²SCAN", "starting_structure": "a calculated one from the Alexandria database"}, "ground_state": {"method": "r²SCAN", "program": "dft", "energy_above_hull_meV_per_atom": 24, "magnetic_order": "ferromagnetic", "kind_of_order_is_decided_in_this_method": false}, "notes_on_the_results": {"notes": ["The plasma frequency is 1.37 eV along a, 1.20 normal to the ab plane and 1.18 along b, with a root mean square of 1.25.", "The resistivity times λ is 50.7 × 10⁻¹⁶ Ω m² at 3° from a, 73.7 along b and 80.1 at 3° from the normal to the ab plane, with a harmonic mean of 65.6.", "The mean plasma frequency is 1.09 eV for the majority spin and 0.61 eV for the minority spin, which add in squares. In these sums the two spins have 0.31 and 0.10 states per eV and atom, with root-mean-square velocities of 1.91 and 1.85 × 10⁵ m/s. With one relaxation time, the current's spin polarisation is 52%, in favour of the majority spin."]}, "run_times": {"this_property": ["r²SCAN single point with band energies, 14 runs (18 atoms, 200 k-points, spin-polarised): from 73 s (bands at 57 k-points) to 3.0 min (bands at 531 k-points) on 16 vCPUs (AMD EPYC), summing to 29 min.", "BoltzTraP2, band interpolation and Boltzmann transport, 5 runs (18 atoms): from 4 s (16 bands, 57 irreducible k-points) to 50 s (17 bands, 2,655 irreducible k-points) on 4 vCPUs (AMD EPYC), summing to 72 s.", "Together these used 7.8 vCPU-hours."]}}